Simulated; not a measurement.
{"formula": "Tl3Sc3HfS8", "space_group": "R-3m", "property": "orbital make-up of the electronic states", "method": {"name": "r²SCAN, with Löwdin's projections of the states", "program": "our DFT code", "known_error": "In our tests on 61 crystals, our DFT code and VASP agreed within 0.05 eV on a centre and 1 point on a share nine times in ten, but another choice of orbitals often changes a share by 10 to 60% of itself, and typically moves a centre by 0.1 eV, or by 0.3 for an early metal's d and 0.7 for a metal's p."}, "notes": ["Our DFT code projects the states on free atoms' orbitals, made orthogonal by Löwdin's method, and our own script averages over energy, so counts and shares are approximate.", "A shell's centre is the mean energy of the middle 80% of its filled states, over all its element's atoms, and its marks are the means around their 10% and 90% points. Its count includes its share of the bonds, so a formally empty shell has one too.", "Energies are from the valence-band top, and states are counted down to −17 eV. A shell may have gaps between its marks, so its centre is a mean and needn't be a level. Weight in a distant band can pull a mark far out, and the centre too.", "The shares of the highest filled and the lowest empty state are means over any states that are degenerate with them. Those within 0.3 eV can differ, since a flatter band nearby can outweigh that state.", "The rest of the states lies in shells that aren't named, such as most elements' outer s, or in no orbital, as between the atoms. Most metals' empty p shells aren't projected on, so their neighbours' counts and shares take in part of that weight.", "The d shell of Sc is wide enough to take in part of the neighbours' states, so its weight in the filled states can be too high.", "These states are calculated without spin–orbit coupling, which would split Hf 5d and Tl 6p."], "caution": "The crystal's structure or ground state is in some doubt; see the notes after the results.", "structure": {"cell": {"a": 7.492, "c": 22.659}, "sites": [["Tl", "9d", 0.5, 0, 0.5], ["Sc", "9e", 0.5, 0, 0], ["Hf", "3a", 0, 0, 0], ["S", "6c", 0, 0, 0.271], ["S", "18h", 0.1644, 0.8356, 0.0626]], "relaxed_in": "r²SCAN", "starting_structure": "a calculated one from the Alexandria database"}, "values": {"filled_shells": {"Tl 6s": {"electrons_per_atom": 1.9, "centre_eV": -4.71, "lower_mark_eV": -6.5, "upper_mark_eV": -1.5}, "Tl 6p": {"electrons_per_atom": 0.9, "centre_eV": null, "lower_mark_eV": null, "upper_mark_eV": -2.2}, "Sc 3d": {"electrons_per_atom": 1.6, "centre_eV": null, "lower_mark_eV": null, "upper_mark_eV": -1.7}, "Hf 5d": {"electrons_per_atom": 2.5, "centre_eV": null, "lower_mark_eV": null, "upper_mark_eV": -2.2}, "S 3p": {"electrons_per_atom": 4.7, "centre_eV": -2.71, "lower_mark_eV": -4.4, "upper_mark_eV": -1.3}}, "shares_within_0.3_eV_of_the_valence_band_top_percent": {"S 3p": 78, "Tl 6s": 17, "Sc 3d": 2, "Tl 6p": 1, "the rest": 2}, "shares_within_0.3_eV_of_the_conduction_band_bottom_percent": {"Sc 3d": 33, "Tl 6p": 33, "Hf 5d": 17, "S 3p": 8, "Tl 6s": 1, "the rest": 9}, "shares_of_the_highest_filled_state_percent": {"S 3p": 80, "Tl 6s": 18, "the rest": 2}, "shares_of_the_lowest_empty_state_percent": {"Sc 3d": 41, "Tl 6p": 26, "Hf 5d": 23, "S 3p": 2, "the rest": 8}}, "ground_state": {"method": "r²SCAN", "program": "our DFT code", "energy_above_hull_meV_per_atom": 0, "magnetic_order": "none"}, "notes_on_the_results": {"notes": ["Part of Tl 6p lies far down, among the s bands, which pull its lower mark down to −12.7 eV, and can pull its centre too, which comes out at −5.47 eV, so neither is given as a value.", "Part of Sc 3d lies far down, among the s bands, which pull its lower mark down to −9.7 eV, and can pull its centre too, which comes out at −3.16 eV, so neither is given as a value.", "Part of Hf 5d lies far down, among the s bands, which pull its lower mark down to −12.1 eV, and can pull its centre too, which comes out at −4.19 eV, so neither is given as a value.", "The remaining notes are on the crystal's structure and ground state.", "Without spin–orbit coupling, a narrow gap in r²SCAN of a compound of Sb, Te, Hg or Tl can be too wide as well as too narrow."]}, "run_times": {"this_property": ["Our DFT code, r²SCAN single point with density of states (15 atoms, 4×4×4 k-mesh, 9×9×9 k-mesh for the density of states): 18 s on 16 vCPUs (AMD EPYC)."]}}